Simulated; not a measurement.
{"material": "amorphous Hf₃₅Al₃₁Si₂₆Zr₈ oxide", "nominal_atomic_percent": {"Al": 10.9, "Hf": 12.3, "O": 64.85, "Si": 9.14, "Zr": 2.81}, "how_its_cells_were_made": "The learned potential PET-MAD-S 1.6 cooled 6 melts of about 99 atoms (starting temperature 4200 to 4500 K) at 93 to 99 K/ps, with its pressure corrected to DFT's, to 45% of their starting temperature, and then to 300 K in a few ps. VASP, in r²SCAN+rVV10 without spin, then relaxed each glass's atoms and volume at 0 K. Springs kept the hot anions from pairing. So fast a quench leaves more disorder than a real glass has, and the composition may really crystallise or unmix.", "cell": "Number 5 of 6. One cell's values scatter about the glass's.", "atoms_in_the_cell": {"Al": 10, "Hf": 12, "O": 63, "Si": 9, "Zr": 3}, "structure": {"method": "A learned potential's quench, last relaxed in r²SCAN+rVV10 by our DFT code.", "cubic_cell_side_angstrom": 10.706, "positions_angstrom": {"Al": [[0.79, 8.66, 7.36], [7.88, 1.22, 9.41], [1.92, 7.12, 2.99], [6.87, 7.0, 3.78], [10.43, 1.32, 3.28], [10.33, 1.74, 0.34], [0.05, 7.98, 10.48], [7.99, 0.27, 4.06], [3.89, 1.46, 0.74], [4.07, 5.46, 3.82]], "Hf": [[0.14, 4.8, 9.56], [8.32, 8.81, 9.32], [1.97, 10.07, 2.04], [10.07, 5.55, 6.59], [2.98, 6.21, 8.08], [0.22, 1.81, 7.52], [8.16, 2.6, 6.68], [3.96, 8.17, 5.7], [5.67, 3.69, 9.59], [9.86, 8.6, 4.51], [2.75, 2.32, 4.07], [6.27, 5.32, 6.29]], "O": [[2.24, 4.93, 9.82], [3.3, 4.11, 4.48], [7.13, 1.3, 5.32], [7.04, 7.34, 9.44], [3.36, 7.52, 9.47], [2.34, 7.77, 6.94], [5.34, 5.66, 10.57], [3.85, 2.79, 10.24], [3.12, 1.97, 2.2], [4.37, 5.57, 2.07], [5.58, 9.06, 6.43], [9.8, 2.04, 5.79], [9.64, 4.76, 2.51], [8.99, 1.22, 8.04], [6.25, 3.7, 0.93], [3.21, 6.96, 4.2], [8.55, 1.8, 0.24], [10.43, 8.45, 8.82], [2.7, 7.95, 1.65], [6.83, 2.42, 8.65], [7.88, 9.41, 4.94], [0.31, 0.86, 9.64], [4.09, 4.25, 8.3], [1.06, 9.33, 0.21], [1.04, 5.61, 7.76], [6.64, 10.64, 2.81], [6.1, 2.79, 3.38], [10.36, 7.52, 6.17], [5.63, 8.32, 3.66], [4.38, 1.51, 4.9], [2.74, 0.26, 0.1], [4.54, 6.39, 6.76], [2.99, 9.81, 5.35], [0.09, 4.97, 4.9], [0.67, 2.91, 3.44], [5.51, 8.73, 1.09], [3.92, 10.15, 2.57], [6.91, 6.12, 2.08], [9.71, 10.47, 3.85], [9.19, 6.05, 8.48], [6.7, 5.03, 8.37], [0.13, 3.35, 0.09], [1.8, 2.73, 8.43], [0.12, 6.31, 0.22], [7.21, 7.12, 5.68], [0.42, 9.86, 6.02], [5.59, 1.19, 0.62], [0.81, 8.48, 3.25], [8.65, 1.7, 3.04], [1.4, 5.5, 2.74], [8.65, 7.35, 3.37], [8.23, 4.63, 6.19], [6.01, 3.34, 6.05], [8.22, 5.21, 10.62], [0.32, 0.8, 1.66], [1.75, 1.47, 6.05], [5.75, 5.65, 4.35], [1.77, 10.0, 8.29], [9.15, 8.17, 0.48], [1.46, 0.43, 3.83], [8.11, 8.95, 7.39], [7.37, 10.35, 9.8], [10.03, 3.62, 7.87]], "Si": [[1.52, 10.47, 9.79], [7.11, 8.7, 6.19], [5.43, 9.52, 2.53], [0.29, 4.51, 3.37], [1.68, 10.69, 5.41], [2.87, 3.57, 9.21], [5.8, 2.22, 4.86], [5.8, 5.18, 1.37], [7.77, 5.93, 9.24]], "Zr": [[8.98, 6.31, 1.5], [4.22, 7.37, 0.48], [7.02, 1.89, 1.79]]}}, "density": {"method": "The volume that VASP's r²SCAN+rVV10 gave after the learned potential's quench.", "known_error": "It was 4% from the measured density (root mean square) in 45 oxide glasses and dense films.", "g_per_cm3": 5.34}, "thermal_conductivity": {"method": "Calculated by the harmonic theory of Allen and Feldman, in r²SCAN+rVV10 without spin, by our plane-wave PAW DFT code. That relaxed the cell's atoms again at its volume, to 0.003 eV/Å, and found its force constants by perturbation theory, at 500 eV and Γ. They were interpolated to 4×4×4 wavevectors, with the long-ranged forces of the Born charges. A mode's diffusivity sums its couplings to the others by the heat flux, and we gave that sum's delta function a Gaussian's standard deviation of 1.4 meV, which is four spacings of the lower half of the modes. The modes have Bose–Einstein statistics, and the structure is frozen at every temperature. Anharmonicity, the long free paths of sound waves, any electrons' heat and a film's interfaces are left out.", "known_error": "It usually reads low, and it failed its check on films. For about 55 bulk oxide glasses at room temperature, it gave a median 0.8 of the measured value, and 0.65 to 1.1 for eight in ten. About a quarter of those were measured as diffusivities, which we multiplied by our own heat capacities. For 19 oxide and nitride films the median was 0.8 too, but that range was 0.5 to 1.6, and it predicted the changes between one laboratory's films no better than assuming none. In–Zn and In–Ga–Zn oxides read 0.45 to 0.75, and no oxide of Hf or Zr could be checked. Other temperatures are nearly unchecked, and the cold values can be much lower still, as Si₃N₄'s was at 100 K.", "at_300_k_w_per_m_k": 0.711, "along_x_y_and_z_at_300_k_w_per_m_k": [0.721, 0.735, 0.677], "by_temperature_w_per_m_k": {"100 K": 0.342, "150 K": 0.477, "200 K": 0.579, "250 K": 0.655, "300 K": 0.711, "400 K": 0.786, "500 K": 0.83, "600 K": 0.858}}, "dielectric_response": {"method": "Perturbation theory in r²SCAN+rVV10 by our DFT code, on a shifted 2×2×2 mesh, with the ions' part from the harmonic modes at Γ. One soft mode can dominate that part in a cell.", "known_error": "These weren't themselves checked against measurements. In 356 oxide cells both constants were a median 2% above those of a method in VASP, whose static constant erred by about 25% against measured oxides. That one was 1.6 to 1.8 times too high for five of nine films with much La or Zr, and only 0.4 to 0.6 of the four highest measured constants, those of Nb₂O₅, SrTa₂O₆, LaLuO₃ and a bismuth borate.", "electronic_dielectric_constant": 3.26, "static_dielectric_constant": 13.0, "mean_born_charges_e": {"Al": 2.92, "Hf": 4.65, "O": -2.05, "Si": 3.38, "Zr": 4.64}}, "run_times": ["r²SCAN+rVV10 relaxation, perturbation theory with a field and Allen–Feldman sums in our DFT code (97 atoms): 559 s on 16 vCPUs (AMD EPYC)."]}